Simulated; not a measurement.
{"formula": "Ta2O5", "space_group": "C2/c", "property": "point defect", "of": {"defect": "interstitial N"}, "method": {"name": "r²SCAN supercell at one k-point, searched from several starting structures in PBEsol, corrected for its size, and set against HSE06's band edges, with the energies of the states that are stable or nearly so from a larger supercell of 168 atoms", "program": "VASP 6.6.1, with our DFT code for the band edges and the permittivity, and pydefect 0.10.1 for the correction", "known_error": "This sort of defect wasn't checked systematically, but donors' levels deeper than 0.1 eV were 0.4 eV from measured ones on average, and anion vacancies' 0.6 eV; formation energies were 0.5 eV off for Schottky and Frenkel pairs, nearly all in halides, and a like calculation of neutral oxygen vacancies was 0.8 eV off; those tests had no larger supercell."}, "notes": ["Charges from +3 to −3 were calculated, in a supercell of 70 atoms whose images lie 9.7 Å apart. There, at one mean-value k-point, away from Γ, VASP relaxed 50 defect structures with PBEsol, and then, with r²SCAN, the best at each charge that the defect held. A relaxation stops, often at its first step in the second functional, once it is predicted to gain under 4 meV more in the first or 8 meV in the second, and that gain is counted. One that runs out of steps may have up to 50 meV left. The size correction (after Kumagai and Oba) uses a static permittivity of 20 to 47 by axis.", "Each charge's spin was chosen at a k-point that splits degenerate levels, and in PBEsol unless another came close there, so a higher one may be the true one. Only its likeliest places were calculated, so a lower one may have been missed. Only the nearest neighbours are listed, so longer bonds may be left out. In such a compound of Ta, HSE06's gap may be too wide as well as too narrow, and the levels' depths err with it. The edges' error also passes into the formation energies of charged states, and of those with a shallow or localised carrier.", "The remaining notes are on the crystal's structure and ground state.", "In a wide-gap oxide of Ti, V, Nb, Ta, Mo or W, the gap in r²SCAN is typically 0 to 15% below the measured edge of absorption, by our tests."], "caution": "Some of these results are doubtful; see the notes after them.", "structure": {"cell": {"a": 12.82, "b": 4.867, "c": 5.534, "beta": 103.83}, "sites": [["Ta", "8f", 0.1403, 0.2463, 0.2653], ["O", "4e", 0, 0.1032, 0.25], ["O", "8f", 0.1103, 0.4452, 0.975], ["O", "8f", 0.2049, 0.0707, 0.6276]], "relaxed_in": "r²SCAN", "starting_structure": "a calculated one from the Open Quantum Materials Database"}, "values": {"host_band_gap_eV": 4.69, "stable_charges": null, "transition_levels": [{"charges": "+3/+1", "above_valence_band_eV": null, "below_conduction_band_eV": null}, {"charges": "+1/0", "above_valence_band_eV": null, "below_conduction_band_eV": null}, {"charges": "0/-1", "above_valence_band_eV": 2.92, "below_conduction_band_eV": 1.77}, {"charges": "-1/-3", "above_valence_band_eV": 3.58, "below_conduction_band_eV": 1.11}], "formation_energy_with_fermi_level_at_valence_band_top_eV": {"+3": -1.35, "+2": 1.09, "+1": null, "0": 5.32, "-1": 8.24, "-3": 15.4}, "formation_energy_with_fermi_level_in_mid_gap_eV": null, "growth_for_these_energies": {"favours_the_defect": "most", "chemical_potentials_from_elements_at_0_K_eV": {"N": -1.03}, "in_equilibrium_with": ["N₂ gas at 1000 K and 1 bar"]}, "unpaired_electrons": {"+3": 0, "+1": 0, "0": 1, "-1": 0, "-3": 0}, "capture_of_a_carrier": {"charge_before": 2, "captures": "hole", "zero_phonon_line_eV": 2.45, "relaxation_energy_eV": 2.02, "mean_phonon_energy_meV": 48, "huang_rhys_factor": null, "classical_barrier_to_nonradiative_capture_eV": 0.02, "emission_peak_if_radiative_eV": null, "emission_width_at_300_K_eV": null}}, "ground_state": {"method": "r²SCAN", "program": "our DFT code", "energy_above_hull_meV_per_atom": 0, "magnetic_order": "none"}, "notes_on_the_results": {"notes": ["Aligned by the mean electrostatic potential, HSE06's valence-band top lies 0.72 eV below r²SCAN's, and its conduction-band bottom 0.33 eV above r²SCAN's, whose gap is 3.64 eV with the supercell's settings. These values leave out spin–orbit coupling, which narrows the ground state's gap by 0.04 eV. Unless it is said below, a deep level stays put while those edges move, so its depth changes by that edge's shift.", "With r²SCAN, VASP also relaxed the states that are stable or nearly so in a larger supercell, of 168 atoms whose images lie 12.8 Å apart, and corrected them likewise. That changed their energies by +0.12 eV at +3, +0.09 eV at +2, +0.05 eV at +1, −0.01 eV at 0, 0.00 eV at −1, +0.12 eV at −2 and +0.28 eV at −3. The results include those changes, while the structures, the relaxation that follows a capture and any other state's energy are the first cell's. Counting from the valence-band top, the first cell alone gave (+3/0) at 2.27 eV; (0/−1) at 2.91 eV; (−1/−3) at 3.44 eV. Not all of that is settled. A still larger cell might move (−1/−3) by up to as much again, either way.", "The level (−1/−3) takes more than one electron at once (negative U), and there the charge −2 lies 1.02 eV higher.", "At a charge of −3, it has 4 Ta at 2.11 to 2.17 Å and 3 O at 2.18 to 2.34 Å, and one O atom has moved 1.1 Å away from it. At a charge of −1, it has 1 O at 1.46 Å, and one O atom has moved 1.1 Å away from it. At a charge of 0, with one unpaired electron and 80% of the atoms' spin on one N and one O, it has 1 O at 1.30 Å, and one O atom has moved 1.1 Å away from it. At a charge of +3, it has 2 O at 1.26 to 1.32 Å.", "At a charge of +1 it or the atoms near it can rearrange, but the best such structure that was found misses being stable by 0.22 eV where it comes nearest: it has 2 O at 1.40 to 1.48 Å.", "From its element at 0 K, whatever else that would form, it costs 1.03 eV less.", "At a charge of +2 the defect can capture a hole from the valence-band top, which frees 2.45 eV. The atoms then move, by 10.6 amu^½ Å in mass-weighted distance, and give 2.02 eV to phonons, so the emission peaks at 0.42 eV. Of that relaxation, 0.33 eV is the correction for the cell's size, mostly for the ions' polarisation beyond it. The motion and its forces are only those within the cell. By the forces that set off that motion, the phonons' mean energy is 48 meV, and so the Huang–Rhys factor is 42. That makes the band 0.73 eV wide at half its height in the cold, and 0.86 eV at 300 K. The two states' parabolas cross 0.02 eV up, which is the classical barrier to capture without light. Any error in HSE06's gap passes into these energies. This capture is at the level (+3/+2), 2.45 eV above the valence-band top and 2.25 eV below the conduction-band bottom. That isn't among the levels above, since the state at a charge of +2 misses being stable by 0.22 eV where it comes nearest. In that state, with one unpaired electron and 58% of the atoms' spin on one N, it has 2 O at 1.32 to 1.37 Å. Stiff modes rule the phonons' mean energy, and far softer ones the atoms' motion, so that Huang–Rhys factor can't be trusted. By these energies so much of what the capture frees goes to phonons that it would hardly give light, so its peak and width are only for information. The hole is taken from its band's edge, though by this method it first traps itself in this crystal, by 0.51 eV, which would lower the zero-phonon line by as much. In our tests in GaN, this method's emission peaks were 0.15 to 0.9 eV too low.", "The search stops at a charge of +3, though the defect has more electrons to lose. So a level may be missing, and the formation energy too high where the Fermi level is low.", "The closed shell at a charge of +1 came out unstable beside a stable open one, from whose structure it wasn't started. So a lower form or spin of it may have been missed, and its energy and levels aren't settled. That charge may be the lowest in mid-gap, so the energy there isn't settled.", "These numbers aren't settled, and are only for information. The charges that came out stable are +3, 0, −1 and −3. With the Fermi level at the valence-band top, the formation energy came out at 3.31 eV at a charge of +1. Counted from the valence-band top, the runs put the level (+3/0) at 2.22 eV. In mid-gap the formation energy came out at 5.32 eV.", "With the Fermi level at the valence-band top, the formation energy is 12.84 eV at a charge of −2. By these runs that charge is never stable.", "N₂ is taken as no richer than at 1000 K and 1 bar, and all else is at 0 K. With the Fermi level less than 0.45 eV above the valence-band top its energy is below zero, so it would form until it had pushed the Fermi level back.", "This defect has no settled list of stable charges in r²SCAN, HSE06 or DD-RSH-CAM, so the functionals aren't compared on those, or on whether it has donor or acceptor levels. Of the levels that can be compared, (0/−1) differs most: r²SCAN, HSE06 and DD-RSH-CAM put it 62%, 63% and 66% of the way up their gaps, and differ by 4% of the gap. Levels that aren't settled in r²SCAN, HSE06 or DD-RSH-CAM are left out of this comparison, and the functionals may differ more on those. These results aren't independent: each hybrid starts from r²SCAN's structures and spins and tries no other charge, and r²SCAN takes HSE06's band edges.", "Across a series of dopants between the atoms in this crystal, r²SCAN, HSE06 and DD-RSH-CAM mostly agree on the trend of the levels that all three give as values. Among 7 dopants, 13 pairs of those levels have the same charges and lie at least 5% of the gap apart in some functional, and all three put 11 of these pairs in the same order. That leaves out any level that one of them doesn't settle, on which they may agree less. On whether a dopant can turn positive, negative, both or neither anywhere in the gap, they agree for 6 of the 6 whose stable charges all three give."]}, "run_times": {"this_property": ["Our DFT code, r²SCAN single point (14 atoms, 60 k-points): 4 s on 4 vCPUs (AMD EPYC).", "Our DFT code, HSE06 single point with band energies (14 atoms, 36 k-points, bands at 7 k-points): 61 s on 16 vCPUs (AMD EPYC).", "Our DFT code, r²SCAN single point with band energies (14 atoms, 120 k-points, bands at 4 k-points): 8 s on 4 vCPUs (AMD EPYC).", "Our DFT code, r²SCAN DFPT Γ-point phonons, permittivity and Born charges with their ground state (14 atoms, 60 k-points, further k-points of its own for the field's response): 23 s on 16 vCPUs (AMD EPYC).", "pydefect, finite-size charge corrections, 70 runs: 2 to 4 s each on 4 vCPUs (AMD EPYC), summing to 2.7 min.", "Its runs, timed or not, include those on the perfect crystal, and any on an element, but not those behind its hull of competing phases."]}}